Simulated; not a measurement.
{"title": "On NiF₂(110), one Ni atom takes 1 NMe₂ in exchange for the surface's halide", "sort": "ligand exchange", "process": "A model of a step in thermal atomic layer etching. Materials and reagents are varied systematically, so this pair needn't be a known or workable etch.", "surface": "NiF₂(110). The reacting atom is one of the top Ni atoms, chosen for its low coordination. It starts with 5 F as neighbours, of which no F is terminal.", "notation": "Each energy is that of its equation's right side less the left, so it's negative where energy is released. What isn't in square brackets is a gas. NMe₂ is dimethylamide.", "series": [{"series": "On fluorides and fluorinated surfaces, a metal atom takes 1 NMe₂ in exchange for the surface's halide", "what_changes": "the surface", "here": "NiF₂(110)"}, {"series": "On the (110) face of a rutile difluoride, a metal atom takes 1 NMe₂ in exchange for the surface's halide", "what_changes": "the compound", "here": "NiF₂"}, {"series": "On NiF₂(110), one Ni atom takes 1 of an anionic ligand in exchange for the surface's halide", "what_changes": "the ligand", "here": "NMe₂"}, {"series": "On NiF₂(110), one Ni atom takes one NMe₂ after another", "what_changes": "their number", "here": 1}], "method": {"slab": "The slab was cut from the crystal, at r²SCAN+rVV10's lattice, as a stoichiometric and nonpolar one whose ending the learned potential PET-MAD chose. Both its sides were relaxed in r²SCAN+rVV10 before its lowest atoms were held. Its ions start in high spin, in an antiferromagnetic order. The searches for lower electronic states keep that order, and no Hubbard U is used. For this record DFT relaxed all but the 30 held atoms of the slab's 108 (Ni₃₆F₇₂), in a periodic cell of 11.26 by 11.26 Å at 109° (1.20 nm²) that is 30 Å high.", "dft": "Plane-wave PAW DFT in our DFT code, with a cutoff of 570 eV (around which the plane waves fade out), the Γ point alone, Gaussian smearing of 0.02 eV and a dipole correction. Each gas is one molecule in a box, at the same cutoff. Structures were converged on r²SCAN+rVV10's own forces, to 0.03 eV/Å unless a doubt says otherwise, by our optimiser, in which a learned potential only chooses the next point. Each energy is then a single point with a search for lower electronic states, magnetic ones included. The values in HSE06-D3(BJ), rev-vdW-DF2, RPBE and ωB97M-V are such single points on r²SCAN+rVV10's structures, and not those methods' own minima or saddles. RPBE has no dispersion term, so can put a state that dispersion binds, as it does a large adsorbed molecule, far too high.", "search": "Each changed surface was searched with the potential PET-MAD-S 1.6, learned from r²SCAN without spin, with D3(BJ) added, in 144 to 528 relaxations from random starts, short hot dynamics, ligands placed anew and hops of anions. That potential was shown Mg in place of Ni, and Zn for the reacting atom. The lowest forms were then annealed and ranked again by a second learned potential, for further starts. Only forms in which every ligand is whole and bonded to the reacting atom, and no other metal atom has moved by over 1.6 Å, were counted. Those counts include a deeper search, from new starts and with more moves of anions, for the surface without its Ni atom and 2 F. The vacancy was also searched without the limit on moves. More starts were then made from these states' forms and their relatives' (with other ligands, or more or fewer, on this slab or a like one), and most were first relaxed and ranked with a second learned potential. Such a start led DFT to the given form of [the surface without its Ni atom and 2 F]. This record's counts and times leave out that ranking, and the starts that weren't kept. Molecules' shapes and spins were searched with the learned potential OrbMol-v2. DFT relaxed the lowest one or few of each, and its own lowest is given. A lower form may exist.", "crystal": "The bulk crystal is NiF₂ in the space group P4_2/mnm, relaxed in r²SCAN+rVV10, with a 5×5×7 mesh of k-points. It starts as an antiferromagnet, and its largest moment in μB ends at 1.8 in HSE06-D3(BJ), 1.6 in RPBE, 1.6 in rev-vdW-DF2, 1.7 in r²SCAN+rVV10 and 1.8 in ωB97M-V."}, "known_errors": ["This sort missed our check against the temperatures at which chlorosilanes and TiCl₄ begin to etch fluoride powders, which tests only an order. Over 17 cases, the energy of an atom's whole removal from one flat face in r²SCAN+rVV10 put 28 of 38 like pairs (74%) in the measured order, where the mark was 75% and chance gives 50%. Those cases rest on seven slabs, and no other ligand or sort of surface was tested.", "A search with twice the effort and another seed led DFT to a form of one of the changed surfaces over 0.1 eV lower in 11 of 46 repeated cases (by up to 1.33 eV). Those repeats were made without any deeper search. On halides, slabs with 1.5 to 2.1 times the atoms changed 12 cases' energies by 0.076 eV on average (2.1% of their mean size), and by at most 0.22. VASP, on the same structures and where it found the same total moments, changed 26 cases' energies by 0.035 eV on average (1.3% of their mean size), and by at most 0.18. A finer k-mesh changed 24 cases' energies by 0.007 eV on average (0.2% of their mean size), and by at most 0.08.", "With two or more ligands on the atom, one search alone can miss a far lower form. ", "Molecules and crystals passed our check of the changes between like cases, against measured or tabulated enthalpies, which include the vibrations that these energies lack. r²SCAN+rVV10's mean errors, with their shares of the enthalpies' mean size, were 0.17 eV (5%) for 19 sublimations of halides, 0.10 eV (9%) for 13 gaseous dimers and adducts, 0.31 eV (33%) for 9 gas reactions that each exchange two to four F for Cl (half of it from InF₃ alone) and 0.33 eV (35%) for 4 reactions that form gaseous acetylacetonates. In the first two groups its values mostly lie above the enthalpies. On r²SCAN+rVV10's structures the four shares were 4, 8, 50 and 52% in HSE06-D3(BJ); 11, 10, 39 and 46% in rev-vdW-DF2; 43, 42, 41 and 53% in RPBE; 4, 5, 35 and 24% in ωB97M-V.", "Energies are electronic ones, extrapolated to no smearing, with no zero-point, thermal or entropy terms and no spin–orbit coupling. They hold for this slab and coverage, and the slab's size wasn't varied for this case.", "These are differences between minima. No barrier was calculated, nor any decomposition of the ligands, and each gas is the one written molecule, though some would condense or form larger ones."], "values": [{"quantity": "energy to take up the last ligand from its acid", "definition": "[the starting surface] + HNMe₂ → [the surface with 1 NMe₂ on its Ni atom and 1 F fewer] + HF", "eV": {"r²SCAN+rVV10": 1.3, "HSE06-D3(BJ)": 1.48, "rev-vdW-DF2": 0.87, "RPBE": 1.59, "ωB97M-V": 1.39}, "agreement": "The 4 methods with dispersion agree on the sign, and span 0.61 eV, or 47% of r²SCAN+rVV10's value. RPBE, without dispersion, has the same sign as r²SCAN+rVV10."}, {"quantity": "energy for the atom to leave with its ligands", "definition": "[the surface with 1 NMe₂ on its Ni atom and 1 F fewer] → [the surface without its Ni atom and 2 F] + NiF(NMe₂)", "eV": {"r²SCAN+rVV10": 4.34, "HSE06-D3(BJ)": 3.81, "rev-vdW-DF2": 3.09, "RPBE": 1.14, "ωB97M-V": 4.45}, "agreement": "The 4 methods with dispersion agree on the sign, and span 1.36 eV, or 31% of r²SCAN+rVV10's value. RPBE, without dispersion, has the same sign as r²SCAN+rVV10."}, {"quantity": "energy for the atom to leave as its plain halide", "definition": "[the starting surface] → [the surface without its Ni atom and 2 F] + NiF₂", "eV": {"r²SCAN+rVV10": 5.49, "HSE06-D3(BJ)": 5.05, "rev-vdW-DF2": 3.97, "RPBE": 2.62, "ωB97M-V": 5.47}, "agreement": "The 4 methods with dispersion agree on the sign, and span 1.52 eV, or 28% of r²SCAN+rVV10's value. RPBE, without dispersion, has the same sign as r²SCAN+rVV10."}, {"quantity": "energy of the whole removal from this site", "definition": "[the starting surface] + HNMe₂ → [the surface without its Ni atom and 2 F] + NiF(NMe₂) + HF", "eV": {"r²SCAN+rVV10": 5.63, "HSE06-D3(BJ)": 5.29, "rev-vdW-DF2": 3.96, "RPBE": 2.73, "ωB97M-V": 5.84}, "agreement": "The 4 methods with dispersion agree on the sign, and span 1.88 eV, or 33% of r²SCAN+rVV10's value. RPBE, without dispersion, has the same sign as r²SCAN+rVV10."}, {"quantity": "energy of the vacancy's healing", "definition": "[the surface without its Ni atom and 2 F] → [the surface without its Ni atom and 2 F, with its other metal atoms free to change sites]", "eV": {"HSE06-D3(BJ)": -0.96, "rev-vdW-DF2": -0.67, "RPBE": -0.61, "ωB97M-V": -1.03}}, {"quantity": "energy of the whole removal from the bulk crystal", "definition": "[one Ni atom's share of the bulk crystal] + HNMe₂ → NiF(NMe₂) + HF", "eV": {"r²SCAN+rVV10": 3.67, "HSE06-D3(BJ)": 3.48, "rev-vdW-DF2": 2.44, "RPBE": 1.64, "ωB97M-V": 3.85}, "agreement": "The 4 methods with dispersion agree on the sign, and span 1.41 eV, or 38% of r²SCAN+rVV10's value. RPBE, without dispersion, has the same sign as r²SCAN+rVV10."}, {"quantity": "energy to take up the last ligand from another reagent", "definition": "[the starting surface] + Ga(NMe₂)₃ → [the surface with 1 NMe₂ on its Ni atom and 1 F fewer] + GaF(NMe₂)₂", "eV": {"r²SCAN+rVV10": 0.56, "HSE06-D3(BJ)": 0.8, "rev-vdW-DF2": 0.18, "RPBE": 0.68, "ωB97M-V": 0.69}, "agreement": "The 4 methods with dispersion agree on the sign, and span 0.62 eV, or 111% of r²SCAN+rVV10's value. RPBE, without dispersion, has the same sign as r²SCAN+rVV10."}, {"quantity": "energy of the whole removal from this site by that reagent", "definition": "[the starting surface] + Ga(NMe₂)₃ → [the surface without its Ni atom and 2 F] + NiF(NMe₂) + GaF(NMe₂)₂", "eV": {"r²SCAN+rVV10": 4.9, "HSE06-D3(BJ)": 4.61, "rev-vdW-DF2": 3.26, "RPBE": 1.82, "ωB97M-V": 5.14}, "agreement": "The 4 methods with dispersion agree on the sign, and span 1.88 eV, or 38% of r²SCAN+rVV10's value. RPBE, without dispersion, has the same sign as r²SCAN+rVV10."}], "notes": ["The energies of leaving and removal are to the vacancy at the atom's own site. Adding the energy of healing gives them once its neighbours have moved.", "HSE06-D3(BJ)'s values are less sure, since the program warned of the surface with 1 NMe₂ on its Ni atom and 1 F fewer and the surface without its Ni atom and 2 F (dispersion reference change).", "D3's coefficients for Ni switch near these structures, by a step of about 0.05 eV for each such atom, so HSE06-D3(BJ)'s values, and any that build on them, are less sure."], "states": {"about": "All of these are r²SCAN+rVV10's, unless a key names another method. An atom's number is its place in the cell, and a bonded neighbour is any atom within about 1.3 times the sum of the covalent radii. Atoms' moments are Hirshfeld's. A slab's gap and edges are those of the whole thin slab at its k-points, surface states and underside included, so they aren't the material's own. Where a molecule has no bound empty level, its LUMO is a state of its box. The dipole is the whole cell's, and is positive where its positive end is on top. Numbers differ from state to state. Positions are those of the reacting atom, its ligands and their bonded neighbours, or of the atoms around a vacancy, with the vacuum along +z.", "each": [{"state": "the starting surface", "formula": "Ni₃₆F₇₂", "bonded_neighbours_Å": {"Ni36": "F79 1.94, F92 1.97, F89 1.97, F96 1.97, F82 1.97"}, "bonds_that_tie_it_to_the_surface_Å": {"Ni36": [1.94, 1.97, 1.97, 1.97, 1.97]}, "bader_charges_e": {"Ni36": 1.47}, "moments_muB": {"cell": 0.0, "Ni36": 1.75, "sizes on the other Ni": "1.72 to 1.75"}, "gap_eV": {"r²SCAN+rVV10": 1.68, "HSE06-D3(BJ)": 4.32}, "band_edges_from_the_vacuum_eV": {"r²SCAN+rVV10": {"highest_filled": -7.09, "lowest_empty": -5.41}, "HSE06-D3(BJ)": {"highest_filled": -8.61, "lowest_empty": -4.3}}, "dipole_e_Å": 0.01, "positions_Å": "Ni36 -0.57 4.46 13.76; F79 -0.59 4.43 11.82; F82 -2.53 4.34 13.92; F89 1.39 4.58 13.86; F92 -1.09 6.36 13.86; F96 -0.04 2.57 13.92"}, {"state": "the surface with 1 NMe₂ on its Ni atom and 1 F fewer", "formula": "Ni₃₆C₂H₆NF₇₁", "other_starts_relaxed_by_dft_lie_higher_by_eV": [0.12, 0.12], "bonded_neighbours_Å": {"Ni36": "N108 2.04, F91 2.05, F95 2.05, F79 2.06, F89 2.07, F82 2.12"}, "bonds_that_tie_it_to_the_surface_Å": {"Ni36": [2.05, 2.05, 2.06, 2.07, 2.12]}, "ligands'_bonds_to_metal_atoms_Å": ["NMe₂: N108–Ni25 2.12, N108–Ni36 2.04"], "rise_from_its_starting_place_Å": 0.06, "bader_charges_e": {"Ni36": 1.36, "N108": -1.1, "sum over the ligands": -0.4}, "moments_muB": {"cell": 0.0, "Ni36": 1.68, "sizes on the other Ni": "1.69 to 1.76"}, "gap_eV": {"r²SCAN+rVV10": 1.39, "HSE06-D3(BJ)": 3.25}, "band_edges_from_the_vacuum_eV": {"r²SCAN+rVV10": {"highest_filled": -6.12, "lowest_empty": -4.73}, "HSE06-D3(BJ)": {"highest_filled": -6.89, "lowest_empty": -3.64}}, "dipole_e_Å": 0.53, "positions_Å": "Ni25 2.50 6.10 13.98; Ni36 -0.26 4.75 13.83; F79 -0.65 4.40 11.83; F82 -2.35 4.52 14.08; F89 1.67 4.56 13.09; F91 -1.04 6.62 13.57; F95 0.06 2.73 13.97; N108 0.95 5.50 15.28; C109 1.48 4.38 16.07; C110 0.41 6.45 16.26; H111 2.09 3.68 15.46; H112 0.67 3.80 16.54; H113 2.18 4.72 16.85; H114 -0.08 7.30 15.78; H115 1.19 6.83 16.91; H116 -0.35 5.97 16.90"}, {"state": "HNMe₂", "formula": "C₂H₇N", "bonded_neighbours_Å": {"H1": "N2 1.01"}, "bader_charges_e": {"H1": 0.34, "N2": -1.03}}, {"state": "HF", "formula": "HF", "bonded_neighbours_Å": {"H1": "F2 0.92"}, "bader_charges_e": {"H1": 0.72, "F2": -0.72}}, {"state": "the surface without its Ni atom and 2 F", "formula": "Ni₃₅F₇₀", "other_starts_relaxed_by_dft_lie_higher_by_eV": [0.14, 0.14, 0.57], "bonded_neighbours_Å": {"F78": "Ni16 1.91, Ni18 1.91", "F91": "Ni27 1.89, Ni30 1.90", "F88": "Ni25 1.89, Ni35 1.90", "F81": "Ni21 1.89, Ni30 1.90", "F95": "Ni19 1.89, Ni35 1.90", "Ni27": "F91 1.89, F98 1.91, F92 1.96, F89 2.01, F90 2.06", "Ni25": "F88 1.89, F97 1.91, F86 1.96, F89 2.01, F87 2.06", "Ni21": "F81 1.89, F96 1.91, F83 1.96, F80 2.01, F82 2.06"}, "moments_muB": {"cell": -2.0, "sizes on the other Ni": "1.72 to 1.76"}, "gap_eV": {"r²SCAN+rVV10": 1.38, "HSE06-D3(BJ)": 4.0}, "dipole_e_Å": 0.45, "positions_Å": "Ni21 -3.81 2.78 13.78; Ni25 2.66 6.13 13.78; Ni27 -0.04 8.06 13.78; F78 -0.59 4.43 11.79; F81 -2.70 4.29 13.97; F88 1.55 4.61 13.94; F91 -1.11 6.51 13.94; F95 -0.04 2.39 13.97"}, {"state": "NiF(NMe₂)", "formula": "NiC₂H₆NF", "other_starts_relaxed_by_dft_lie_higher_by_eV": [0.25], "bonded_neighbours_Å": {"Ni1": "F2 1.73, N3 1.76"}, "bader_charges_e": {"Ni1": 0.97, "F2": -0.69, "N3": -1.09}, "moments_muB": {"molecule": 2.0, "Ni1": 1.45, "N3": 0.32, "F2": 0.11}, "homo_lumo_gap_eV": {"r²SCAN+rVV10": 1.49, "HSE06-D3(BJ)": 3.33}, "positions_Å": "Ni1 7.40 9.44 7.65; F2 6.62 10.86 7.07; N3 8.44 8.04 7.93; C4 8.20 7.11 9.00; C5 9.60 7.69 7.14; H6 7.32 7.40 9.59; H7 9.06 7.06 9.68; H8 8.03 6.10 8.61; H9 9.75 8.41 6.33; H10 10.50 7.66 7.76; H11 9.47 6.69 6.69"}, {"state": "NiF₂", "formula": "NiF₂", "bonded_neighbours_Å": {"Ni1": "F3 1.70, F2 1.70"}, "bader_charges_e": {"Ni1": 1.26, "F3": -0.63}, "moments_muB": {"molecule": 2.0, "Ni1": 1.64, "F2": 0.18, "F3": 0.18}}, {"state": "the surface without its Ni atom and 2 F, with its other metal atoms free to change sites", "formula": "Ni₃₅F₇₀", "other_starts_relaxed_by_dft_lie_higher_by_eV": [0.0], "bonded_neighbours_Å": {"Ni27": "F91 1.92, F78 1.94, F81 1.98, F99 1.99, F97 2.00", "F78": "Ni27 1.94, Ni16 2.00, Ni18 2.00", "F91": "Ni27 1.92, Ni30 1.92", "F81": "Ni30 1.97, Ni27 1.98, Ni21 2.00", "Ni35": "F74 1.94, F85 1.96, F99 1.96, F93 1.99, F97 1.99", "Ni19": "F95 1.92, F98 1.96, F80 2.02, F94 2.04, F64 2.05, F99 2.05", "Ni25": "F89 1.89, F88 1.92, F86 1.97, F87 2.02, F97 2.03", "F88": "Ni25 1.92, Ni23 1.96"}, "moments_muB": {"cell": -2.0, "sizes on the other Ni": "1.72 to 1.77"}, "gap_eV": {"r²SCAN+rVV10": 1.51, "HSE06-D3(BJ)": 4.19}, "dipole_e_Å": 0.5}, {"state": "Ga(NMe₂)₃", "formula": "GaC₆H₁₈N₃", "bonded_neighbours_Å": {"Ga1": "N11 1.81, N20 1.81, N2 1.81"}, "bader_charges_e": {"Ga1": 1.65, "N20": -1.27}}, {"state": "GaF(NMe₂)₂", "formula": "GaC₄H₁₂N₂F", "bonded_neighbours_Å": {"Ga1": "F2 1.76, N3 1.79, N12 1.79"}, "bader_charges_e": {"Ga1": 1.75, "F2": -0.75, "N12": -1.28}}]}, "run_times": ["r²SCAN+rVV10 relaxation in our DFT code, with the learned potential PET-MAD choosing the steps, 10 runs (105 to 116 atoms): 235 to 772 s each on 16 vCPUs (AMD EPYC, AMD EPYC 9755, Intel Xeon).", "r²SCAN+rVV10 single point in our DFT code, with a search for lower electronic states, 10 runs (105 to 116 atoms): 169 to 364 s each on 16 vCPUs (AMD EPYC, AMD EPYC 9755, Intel Xeon).", "search for low forms with the learned potential PET-MAD and D3(BJ), 6 runs (105 to 116 atoms): 1,275 to 3,221 s each on 16 vCPUs (AMD EPYC, Intel Xeon).", "rev-vdW-DF2 single point in our DFT code, with a search for lower electronic states, 4 runs (105 to 116 atoms): 101 to 186 s each on 16 vCPUs (AMD EPYC, AMD EPYC 9755, Intel Xeon).", "RPBE single point in our DFT code, with a search for lower electronic states, 4 runs (105 to 116 atoms): 66 to 189 s each on 16 vCPUs (AMD EPYC, AMD EPYC 9755, AMD EPYC 9R45, Intel Xeon).", "HSE06-D3(BJ) single point in our DFT code, with a search for lower electronic states, 2 runs (105 to 108 atoms): 355 to 1,352 s each on 16 vCPUs (AMD EPYC, Intel Xeon).", "ωB97M-V single point in our DFT code, with a search for lower electronic states, 2 runs (105 to 108 atoms): 1,122 to 6,798 s each on 16 vCPUs (AMD EPYC, Intel Xeon).", "anneals by molecular dynamics, and relaxations with a learned potential, and not DFT, 3 runs (105 to 116 atoms): 107 to 120 s each on one shared H100.", "HSE06-D3(BJ) single point in our DFT code, with a search for lower electronic states, 2 runs (105 to 116 atoms): 24 to 29 s each on one H100.", "ωB97M-V single point in our DFT code, with a search for lower electronic states, 2 runs (105 to 116 atoms): 47 to 55 s each on one H100.", "search for a molecule's low forms with the learned potential OrbMol-v2, 6 runs (2 to 28 atoms): 16 to 105 s each on 8 vCPUs (AMD EPYC, Intel Xeon).", "r²SCAN+rVV10 relaxation of a molecule in our DFT code, with the learned potential OrbMol-v2 choosing the steps, 7 runs (2 to 28 atoms): 12 to 778 s each on 16 vCPUs (AMD EPYC, Intel Xeon).", "r²SCAN+rVV10 single point of a molecule in our DFT code, with a search for lower electronic states, 4 runs (2 to 11 atoms): 32 to 710 s each on 8 vCPUs (AMD EPYC, Intel Xeon).", "rev-vdW-DF2 single point of a molecule in our DFT code, with a search for lower electronic states, 3 runs (2 to 10 atoms): 18 to 30 s each on 8 vCPUs (AMD EPYC).", "RPBE single point of a molecule in our DFT code, with a search for lower electronic states, 3 runs (2 to 10 atoms): 9 to 20 s each on 8 vCPUs (AMD EPYC).", "HSE06-D3(BJ) single point of a molecule in our DFT code, with a search for lower electronic states, 2 runs (2 to 10 atoms): 19 to 29 s each on 8 vCPUs (AMD EPYC).", "ωB97M-V single point of a molecule in our DFT code, with a search for lower electronic states, 2 runs (2 to 10 atoms): 66 to 83 s each on 8 vCPUs (AMD EPYC).", "r²SCAN+rVV10 single point of a molecule in our DFT code, with a search for lower electronic states, 3 runs (11 to 28 atoms): 36 to 149 s each on 16 vCPUs (AMD EPYC, Intel Xeon).", "rev-vdW-DF2 single point of a molecule in our DFT code, with a search for lower electronic states, 3 runs (11 to 28 atoms): 24 to 58 s each on 16 vCPUs (AMD EPYC, Intel Xeon).", "RPBE single point of a molecule in our DFT code, with a search for lower electronic states, 3 runs (11 to 28 atoms): 15 to 70 s each on 16 vCPUs (AMD EPYC, Intel Xeon).", "HSE06-D3(BJ) single point of a molecule in our DFT code, with a search for lower electronic states (11 atoms): 22 s on one H100.", "ωB97M-V single point of a molecule in our DFT code, with a search for lower electronic states (11 atoms): 34 s on one H100.", "HSE06-D3(BJ) single point of a molecule in our DFT code, with a search for lower electronic states, 3 runs (3 to 28 atoms): 13 to 16 s each on one H200.", "ωB97M-V single point of a molecule in our DFT code, with a search for lower electronic states, 3 runs (3 to 28 atoms): 17 to 29 s each on one H200.", "r²SCAN+rVV10 single point of the bulk crystal in our DFT code, with a search for lower electronic states (6 atoms): 13 s on 16 vCPUs (Intel Xeon).", "rev-vdW-DF2 single point of the bulk crystal in our DFT code, with a search for lower electronic states (6 atoms): 5 s on 16 vCPUs (AMD EPYC).", "RPBE single point of the bulk crystal in our DFT code, with a search for lower electronic states (6 atoms): 11 s on 16 vCPUs (AMD EPYC).", "HSE06-D3(BJ) single point of the bulk crystal in our DFT code, with a search for lower electronic states (6 atoms): 12 s on one H100.", "ωB97M-V single point of the bulk crystal in our DFT code, with a search for lower electronic states (6 atoms): 13 s on one H100."]}